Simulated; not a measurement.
{"material": "amorphous Zr₅₃Ba₄₇ oxynitride with 30% N", "nominal_atomic_percent": {"Ba": 20.17, "N": 17.13, "O": 39.96, "Zr": 22.74}, "how_its_cells_were_made": "The learned potential PET-MAD-S 1.6 cooled 6 melts of about 102 atoms (starting temperature 4100 to 4400 K) at 90 to 98 K/ps, with its pressure corrected to DFT's, to 45% of their starting temperature, and then to 300 K in a few ps. VASP, in r²SCAN+rVV10 without spin, then relaxed each glass's atoms and volume at 0 K. Springs kept the hot anions from pairing. So fast a quench leaves more disorder than a real glass has, and the composition may really crystallise or unmix.", "cell": "Number 2 of 6. One cell's values scatter about the glass's.", "atoms_in_the_cell": {"Ba": 21, "N": 18, "O": 42, "Zr": 24}, "structure": {"method": "A learned potential's quench, last relaxed in r²SCAN+rVV10 by our DFT code.", "cubic_cell_side_angstrom": 12.266, "positions_angstrom": {"Ba": [[6.78, 10.24, 7.01], [5.01, 10.32, 10.43], [4.95, 6.41, 6.22], [9.06, 9.64, 4.12], [1.13, 10.73, 10.05], [5.78, 2.68, 8.36], [4.88, 10.32, 3.51], [11.35, 11.42, 1.62], [9.71, 4.73, 8.19], [8.56, 1.39, 0.98], [3.96, 4.66, 11.65], [11.57, 10.87, 6.57], [0.22, 3.17, 1.81], [8.82, 5.01, 11.7], [9.91, 8.18, 8.76], [2.94, 5.29, 3.12], [11.05, 1.69, 10.18], [11.49, 2.49, 5.54], [7.94, 9.45, 0.33], [1.64, 8.82, 4.22], [5.26, 1.18, 12.07]], "N": [[0.07, 7.16, 2.57], [4.71, 3.8, 5.11], [9.35, 12.14, 5.76], [3.48, 1.86, 7.52], [5.33, 5.93, 1.69], [3.59, 0.6, 4.91], [6.19, 8.6, 1.92], [6.4, 2.01, 3.28], [1.01, 0.6, 0.48], [4.15, 3.16, 1.67], [9.48, 6.65, 3.6], [5.11, 7.55, 11.08], [7.35, 4.77, 3.38], [2.77, 7.12, 7.75], [1.61, 3.83, 6.91], [11.55, 6.75, 12.11], [2.08, 6.67, 11.5], [1.04, 0.43, 5.9]], "O": [[10.12, 2.31, 7.83], [6.85, 7.5, 4.58], [3.91, 8.91, 5.58], [3.97, 0.18, 1.91], [11.39, 4.52, 3.89], [6.85, 11.24, 4.67], [2.82, 7.65, 1.99], [10.94, 4.21, 10.45], [9.86, 12.1, 11.57], [10.35, 6.04, 6.21], [2.09, 4.99, 9.36], [7.08, 11.83, 11.66], [1.11, 6.38, 5.43], [10.06, 9.18, 1.7], [1.77, 10.39, 7.36], [12.03, 6.3, 8.84], [3.95, 9.87, 0.6], [5.41, 8.33, 8.2], [7.44, 5.01, 6.36], [1.18, 1.39, 9.56], [1.05, 9.76, 0.28], [9.94, 11.76, 8.66], [8.44, 6.87, 1.02], [8.84, 12.02, 2.75], [11.43, 8.68, 5.05], [11.99, 1.15, 3.28], [2.19, 2.6, 3.77], [9.87, 3.66, 1.47], [8.98, 2.74, 4.37], [8.22, 6.47, 9.59], [5.13, 5.54, 9.07], [6.82, 3.35, 0.12], [4.37, 11.01, 7.77], [7.95, 9.67, 9.83], [1.25, 3.57, 11.62], [1.69, 11.04, 2.89], [2.92, 9.05, 9.65], [7.28, 1.85, 6.29], [7.41, 0.54, 8.91], [3.14, 12.06, 11.3], [8.53, 8.24, 6.69], [3.74, 2.56, 10.28]], "Zr": [[4.61, 7.86, 0.9], [2.24, 2.98, 8.74], [6.29, 7.07, 9.5], [2.02, 1.65, 11.43], [4.36, 1.73, 3.16], [6.06, 3.96, 1.88], [1.1, 7.74, 0.71], [3.01, 2.82, 5.71], [7.97, 0.58, 4.35], [1.24, 5.87, 7.42], [6.8, 3.45, 4.94], [8.46, 11.57, 10.17], [11.52, 6.64, 4.52], [0.27, 5.46, 10.73], [1.52, 0.55, 3.96], [10.45, 7.28, 1.62], [3.22, 7.06, 9.83], [9.46, 4.34, 3.26], [7.07, 6.85, 2.62], [2.5, 11.25, 0.93], [8.44, 6.61, 5.54], [2.97, 12.25, 6.75], [3.36, 9.16, 7.49], [8.84, 0.89, 7.39]]}}, "density": {"method": "The volume that VASP's r²SCAN+rVV10 gave after the learned potential's quench.", "known_error": "It was 4% from the measured density (root mean square) in 45 oxide glasses and dense films.", "g_per_cm3": 5.4}, "thermal_conductivity": {"method": "Calculated by the harmonic theory of Allen and Feldman, in r²SCAN+rVV10 without spin, by our plane-wave PAW DFT code. That relaxed the cell's atoms again at its volume, to 0.003 eV/Å, and found its force constants by perturbation theory, at 500 eV and Γ. They were interpolated to 4×4×4 wavevectors, with the long-ranged forces of the Born charges. A mode's diffusivity sums its couplings to the others by the heat flux, and we gave that sum's delta function a Gaussian's standard deviation of 0.83 meV, which is four spacings of the lower half of the modes. The modes have Bose–Einstein statistics, and the structure is frozen at every temperature. Anharmonicity, the long free paths of sound waves, any electrons' heat and a film's interfaces are left out.", "known_error": "It usually reads low, and it failed its check on films. For about 55 bulk oxide glasses at room temperature, it gave a median 0.8 of the measured value, and 0.65 to 1.1 for eight in ten. About a quarter of those were measured as diffusivities, which we multiplied by our own heat capacities. For 19 oxide and nitride films the median was 0.8 too, but that range was 0.5 to 1.6, and it predicted the changes between one laboratory's films no better than assuming none. In–Zn and In–Ga–Zn oxides read 0.45 to 0.75, and no oxide of Hf or Zr could be checked. Other temperatures are nearly unchecked, and the cold values can be much lower still, as Si₃N₄'s was at 100 K.", "at_300_k_w_per_m_k": 0.61, "along_x_y_and_z_at_300_k_w_per_m_k": [0.546, 0.615, 0.668], "by_temperature_w_per_m_k": {"100 K": 0.346, "150 K": 0.452, "200 K": 0.526, "250 K": 0.576, "300 K": 0.61, "400 K": 0.651, "500 K": 0.673, "600 K": 0.685}}, "dielectric_response": {"method": "Perturbation theory in r²SCAN+rVV10 by our DFT code, on a shifted 2×2×2 mesh, with the ions' part from the harmonic modes at Γ. One soft mode can dominate that part in a cell.", "known_error": "These weren't themselves checked against measurements. In 356 oxide cells both constants were a median 2% above those of a method in VASP, whose static constant erred by about 25% against measured oxides. That one was 1.6 to 1.8 times too high for five of nine films with much La or Zr, and only 0.4 to 0.6 of the four highest measured constants, those of Nb₂O₅, SrTa₂O₆, LaLuO₃ and a bismuth borate.", "electronic_dielectric_constant": 4.67, "static_dielectric_constant": 20.3, "mean_born_charges_e": {"Ba": 2.77, "N": -3.12, "O": -2.58, "Zr": 4.43}}, "run_times": ["r²SCAN+rVV10 relaxation, perturbation theory with a field and Allen–Feldman sums in our DFT code (105 atoms): 1,040 s on 16 vCPUs (AMD EPYC)."]}